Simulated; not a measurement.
{"formula": "CaLaNiPd", "space_group": "Amm2", "property": "electric field gradients and quadrupole couplings", "method": {"name": "r²SCAN", "program": "our DFT code", "known_error": "In our tests on 74 crystals, 83 quadrupole couplings of various elements lay typically 10% from the measured ones, and within 25% four times in five, though small ones can be far off."}, "notes": ["The gradients are for atoms at rest. Vzz is the tensor's principal value of largest size. A coupling is the size of eQVzz/h, for the isotope's tabulated quadrupole moment Q (Stone, IAEA, INDC(NDS)-0833, 2021).", "The gradient at Pd is what is left of large parts that cancel. In our repeats of gradients over 0.3 × 10²¹ V/m² that passed our other checks, our DFT code's and VASP's sizes differed by over a quarter at 3 of 36 sites of Pd and 12 of 55 of Pt.", "The gradient at Ni is less sure than the known error says. In our repeats of gradients over 0.3 × 10²¹ V/m² that passed our other checks, our DFT code's and VASP's sizes differed by over a quarter at 17 of 48 sites of Ni and 12 of 44 of Ir, against 4% of all others."], "caution": "Some of these results are doubtful; see the notes after them.", "values": {"sites": {"Ca": {"Vzz_1e21_V_per_m2": -0.55, "asymmetry": 0.15, "isotope": "43Ca", "quadrupole_coupling_size_MHz": 0.542, "highest_NQR_line_MHz": 0.116}, "La": {"Vzz_1e21_V_per_m2": -2.04, "asymmetry": 0.32, "Vzz_axis": "along b", "isotope": "139La", "quadrupole_coupling_size_MHz": 10.2, "highest_NQR_line_MHz": 2.15}, "Ni": {"Vzz_1e21_V_per_m2": 4.34, "asymmetry": 0.97, "isotope": "61Ni", "quadrupole_coupling_size_MHz": 17.0, "highest_NQR_line_MHz": 9.74}, "Pd": {"Vzz_1e21_V_per_m2": -6.53, "asymmetry": 0.35, "isotope": "105Pd", "quadrupole_coupling_size_MHz": 104, "highest_NQR_line_MHz": 30.6}}}, "structure": {"cell": {"a": 4.2, "b": 3.991, "c": 11.102}, "sites": [["Ca", "2a", 0, 0, 0], ["La", "2b", 0.5, 0, 0.2783], ["Ni", "2a", 0, 0, 0.7165], ["Pd", "2b", 0.5, 0, 0.5694]], "relaxed_in": "r²SCAN", "starting_structure": "a calculated one from the Alexandria database"}, "ground_state": {"method": "r²SCAN", "program": "our DFT code", "energy_above_hull_meV_per_atom": 48, "magnetic_order": "none"}, "notes_on_the_results": {"notes": ["At Ca, Ni and Pd, a coarser mesh of k-points may change the gradient by up to a quarter, or by 0.04 × 10²¹ V/m² where it is small.", "Where the asymmetry is near 1, Vzz's sign and axis say little."]}, "run_times": {"this_property": ["Our DFT code, r²SCAN single point with electric field gradients, 2 runs (4 atoms): 20 s (4,200 k-points) and 53 s (11,172 k-points) on 16 vCPUs (AMD EPYC)."]}}